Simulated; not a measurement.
{"formula": "BaCeCuS4", "space_group": "P2_1/m", "property": "orbital make-up of the electronic states", "method": {"name": "r²SCAN, with Löwdin's projections of the states", "program": "our DFT code", "known_error": "In our tests on 61 crystals, our DFT code and VASP agreed within 0.05 eV on a centre and 1 point on a share nine times in ten, but another choice of orbitals often changes a share by 10 to 60% of itself, and typically moves a centre by 0.1 eV, or by 0.3 for an early metal's d and 0.7 for a metal's p."}, "notes": ["Our DFT code projects the states on free atoms' orbitals, made orthogonal by Löwdin's method, and our own script averages over energy, so counts and shares are approximate.", "A shell's centre is the mean energy of the middle 80% of its filled states, over all its element's atoms, and its marks are the means around their 10% and 90% points. Its count includes its share of the bonds, so a formally empty shell has one too.", "Energies are from the Fermi level, and states are counted down to −12 eV, or −17 for Ba 5p, Ce 5d and S 3p. A shell may have gaps between its marks, so its centre is a mean and needn't be a level. Weight in a distant band can pull a mark far out, and the centre too.", "Densities of states are of both spins, and are converged to about 5%, except beside narrow peaks and in dips. Those at the Fermi level are averaged over about 0.1 eV, so beside a steep edge they take in its tail.", "The rest of the states lies in shells that aren't named, such as most elements' outer s, or in no orbital, as between the atoms. Most metals' empty p shells aren't projected on, so their neighbours' counts and shares take in part of that weight.", "The empty d shell of Ba is projected on for the shares, and not for the counts.", "The d shells of Ba and Ce are wide enough to take in part of the neighbours' states, so their weight in the filled states and at the Fermi level can be too high.", "These states are calculated without spin–orbit coupling, which would split Ba 5p and Ce 4f.", "The remaining notes are on the crystal's structure and ground state.", "r²SCAN leaves the 4f electron of trivalent Ce at the Fermi level, which can make an insulator a metal. A partly filled 4f shell has several states in r²SCAN, and a calculation can end in one that is up to 0.1 eV per atom above the lowest."], "structure": {"cell": {"a": 6.759, "b": 5.752, "c": 8.657, "beta": 107.29}, "sites": [["Ba", "2e", 0.2392, 0.25, 0.4388], ["Ce", "2e", 0.2349, 0.25, 0.9393], ["Cu", "2e", 0.7382, 0.25, 0.8211], ["S", "2e", 0.9245, 0.25, 0.0843], ["S", "2e", 0.9353, 0.25, 0.649], ["S", "4f", 0.4846, 0.5159, 0.7806]], "relaxed_in": "r²SCAN", "starting_structure": "a calculated one from the Alexandria database"}, "values": {"filled_shells": {"Ba 5p": {"electrons_per_atom": 6.0, "centre_eV": -12.86, "lower_mark_eV": -13.7, "upper_mark_eV": -11.8}, "Ce 5d": {"electrons_per_atom": 2.1, "centre_eV": null, "lower_mark_eV": null, "upper_mark_eV": -1.5}, "Ce 4f": {"electrons_per_atom": 1.1, "centre_eV": -1.32, "lower_mark_eV": -3.0, "upper_mark_eV": -0.3}, "Cu 3d": {"electrons_per_atom": 9.6, "centre_eV": -2.79, "lower_mark_eV": -4.1, "upper_mark_eV": -1.1}, "S 3p": {"electrons_per_atom": 4.7, "centre_eV": -2.95, "lower_mark_eV": -4.9, "upper_mark_eV": -1.1}}, "states_at_the_fermi_level_per_eV_per_atom": 0.19, "mean_states_per_eV_per_atom_in_ranges_from_the_fermi_level": {"−1.5 to 0 eV": 0.63, "−0.3 to 0 eV": 0.14, "0 to 0.3 eV": 1.57, "0 to 1.5 eV": 1.4}, "shares_at_the_fermi_level_percent": {"Ce 4f": 62, "S 3p": 26, "Cu 3d": 7, "Ce 5d": 1, "Ba 5d": 1, "the rest": 3}, "states_at_the_fermi_level_per_eV_per_atom_of_its_element": {"Ba 5d": 0.007, "Ce 5d": 0.02, "Ce 4f": 0.83, "Cu 3d": 0.093, "S 3p": 0.087}}, "ground_state": {"method": "r²SCAN", "program": "our DFT code", "energy_above_hull_meV_per_atom": 30, "magnetic_order": "none"}, "notes_on_the_results": {"notes": ["Part of Ce 5d lies far down, among the s bands, which pull its lower mark down to −12.7 eV, and can pull its centre too, which comes out at −4.38 eV, so neither is given as a value.", "Within 1.5 eV of the Fermi level the density of states, per eV and atom and averaged over about 0.1 eV, is highest (4.65) at +0.35 eV. It stays above half of that from +0.23 to +0.62 eV. Within 1.5 eV of the Fermi level it is lowest (0.13) at +1.25 eV."]}, "run_times": {"this_property": ["Our DFT code, r²SCAN single point with density of states, 2 runs (14 atoms, 180 k-points, 960-point k-mesh for the density of states): 1.9 to 2.4 min each on 16 vCPUs (Intel Xeon).", "Of these, the runs added for the analysis of the shells (methods run: r²SCAN) used 38 vCPU-minutes.", "Of these, the runs added for the analysis of the Fermi level (methods run: r²SCAN) used 31 vCPU-minutes.", "A calculation may also rest on runs that weren't added for it."]}}